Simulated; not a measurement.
{"formula": "C26H34Br4Ru2", "space_group": "P-1", "property": "electric field gradients and quadrupole couplings", "method": {"name": "r²SCAN+rVV10", "program": "dft", "known_error": "In our tests on 74 crystals, 83 quadrupole couplings of various elements lay typically 10% from the measured ones, and within 25% four times in five, though small ones can be far off."}, "notes": ["The gradients are for atoms at rest. Vzz is the tensor's principal value of largest size. A coupling is the size of eQVzz/h, for the isotope's tabulated quadrupole moment Q (Stone, IAEA, INDC(NDS)-0833, 2021). A site's number counts its element's sites in the structure's order.", "Our tests had no ²H. Where water or a CH₃, NH₃ or NH₄ group turns, a measured coupling is an average, and can be far smaller.", "The remaining notes are on the crystal's structure and ground state.", "In a crystal of molecules, the gap in r²SCAN+rVV10 was typically 35 to 45% narrower than by G₀W₀ in our tests."], "structure": {"cell": {"a": 8.328, "b": 8.542, "c": 9.802, "alpha": 103.05, "beta": 97.34, "gamma": 99.91}, "sites": [["Ru", "2i", 0.2116, 0.0993, 0.119], ["C", "2i", 0.0123, 0.6003, 0.4059], ["C", "2i", 0.1065, 0.5453, 0.6306], ["C", "2i", 0.1184, 0.6453, 0.5365], ["C", "2i", 0.2184, 0.3625, 0.1709], ["C", "2i", 0.2435, 0.0802, 0.4984], ["C", "2i", 0.2444, 0.3082, 0.2974], ["C", "2i", 0.2836, 0.3779, 0.9299], ["C", "2i", 0.3167, 0.3278, 0.0653], ["C", "2i", 0.3705, 0.2215, 0.3239], ["C", "2i", 0.4001, 0.1686, 0.4598], ["C", "2i", 0.4424, 0.2366, 0.0887], ["C", "2i", 0.4684, 0.1857, 0.2157], ["C", "2i", 0.4863, 0.3195, 0.5802], ["H", "2i", 0.0241, 0.6782, 0.3327], ["H", "2i", 0.1144, 0.4195, 0.1502], ["H", "2i", 0.1877, 0.5829, 0.7333], ["H", "2i", 0.1535, 0.1589, 0.5139], ["H", "2i", 0.1508, 0.3652, 0.8966], ["H", "2i", 0.185, 0.9687, 0.4159], ["H", "2i", 0.1587, 0.325, 0.371], ["H", "2i", 0.2092, 0.7597, 0.5654], ["H", "2i", 0.2741, 0.0482, 0.5991], ["H", "2i", 0.3422, 0.5075, 0.948], ["H", "2i", 0.3327, 0.3051, 0.8449], ["H", "2i", 0.4015, 0.4025, 0.6045], ["H", "2i", 0.4053, 0.6123, 0.4482], ["H", "2i", 0.4848, 0.0839, 0.4436], ["H", "2i", 0.4434, 0.8926, 0.7737], ["H", "2i", 0.4723, 0.718, 0.3241], ["H", "2i", 0.5131, 0.1996, 0.0056], ["Br", "2i", 0.0947, 0.9739, 0.8525], ["Br", "2i", 0.2299, 0.8069, 0.1332]], "relaxed_in": "r²SCAN+rVV10", "starting_structure": "a measured one from the Crystallography Open Database"}, "values": {"sites": {"Ru": {"Vzz_1e21_V_per_m2": 8.49, "asymmetry": 0.64, "isotope": "101Ru", "quadrupole_coupling_size_MHz": 94.5, "highest_NQR_line_MHz": 26.5}, "C1": {"Vzz_1e21_V_per_m2": 3.1, "asymmetry": 0.04}, "C2": {"Vzz_1e21_V_per_m2": 3.02, "asymmetry": 0.13}, "C3": {"Vzz_1e21_V_per_m2": 3.05, "asymmetry": 0.13}, "C4": {"Vzz_1e21_V_per_m2": 2.78, "asymmetry": 0.16}, "C5": {"Vzz_1e21_V_per_m2": 0.82, "asymmetry": 0.52}, "C6": {"Vzz_1e21_V_per_m2": 3.32, "asymmetry": 0.22}, "C7": {"Vzz_1e21_V_per_m2": 1.09, "asymmetry": 0.27}, "C8": {"Vzz_1e21_V_per_m2": 3.58, "asymmetry": 0.07}, "C9": {"Vzz_1e21_V_per_m2": 3.0, "asymmetry": 0.13}, "C10": {"Vzz_1e21_V_per_m2": 0.87, "asymmetry": 0.73}, "C11": {"Vzz_1e21_V_per_m2": 2.9, "asymmetry": 0.26}, "C12": {"Vzz_1e21_V_per_m2": 3.16, "asymmetry": 0.09}, "C13": {"Vzz_1e21_V_per_m2": 0.87, "asymmetry": 0.33}, "H1": {"Vzz_1e21_V_per_m2": 2.79, "asymmetry": 0.07, "isotope": "2H", "quadrupole_coupling_size_MHz": 0.193, "highest_NQR_line_MHz": 0.148}, "H2": {"Vzz_1e21_V_per_m2": 2.84, "asymmetry": 0.07, "isotope": "2H", "quadrupole_coupling_size_MHz": 0.196, "highest_NQR_line_MHz": 0.151}, "H3": {"Vzz_1e21_V_per_m2": 2.86, "asymmetry": 0.06, "isotope": "2H", "quadrupole_coupling_size_MHz": 0.198, "highest_NQR_line_MHz": 0.151}, "H4": {"Vzz_1e21_V_per_m2": 2.79, "asymmetry": 0.04, "isotope": "2H", "quadrupole_coupling_size_MHz": 0.193, "highest_NQR_line_MHz": 0.146}, "H5": {"Vzz_1e21_V_per_m2": 2.75, "asymmetry": 0.05, "isotope": "2H", "quadrupole_coupling_size_MHz": 0.19, "highest_NQR_line_MHz": 0.145}, "H6": {"Vzz_1e21_V_per_m2": 2.76, "asymmetry": 0.02, "isotope": "2H", "quadrupole_coupling_size_MHz": 0.191, "highest_NQR_line_MHz": 0.144}, "H7": {"Vzz_1e21_V_per_m2": 2.8, "asymmetry": 0.05, "isotope": "2H", "quadrupole_coupling_size_MHz": 0.194, "highest_NQR_line_MHz": 0.148}, "H8": {"Vzz_1e21_V_per_m2": 2.91, "asymmetry": 0.06, "isotope": "2H", "quadrupole_coupling_size_MHz": 0.201, "highest_NQR_line_MHz": 0.154}, "H9": {"Vzz_1e21_V_per_m2": 2.8, "asymmetry": 0.02, "isotope": "2H", "quadrupole_coupling_size_MHz": 0.193, "highest_NQR_line_MHz": 0.146}, "H10": {"Vzz_1e21_V_per_m2": 2.77, "asymmetry": 0.04, "isotope": "2H", "quadrupole_coupling_size_MHz": 0.191, "highest_NQR_line_MHz": 0.145}, "H11": {"Vzz_1e21_V_per_m2": 2.81, "asymmetry": 0.04, "isotope": "2H", "quadrupole_coupling_size_MHz": 0.194, "highest_NQR_line_MHz": 0.148}, "H12": {"Vzz_1e21_V_per_m2": 2.77, "asymmetry": 0.03, "isotope": "2H", "quadrupole_coupling_size_MHz": 0.191, "highest_NQR_line_MHz": 0.145}, "H13": {"Vzz_1e21_V_per_m2": 2.81, "asymmetry": 0.04, "isotope": "2H", "quadrupole_coupling_size_MHz": 0.194, "highest_NQR_line_MHz": 0.148}, "H14": {"Vzz_1e21_V_per_m2": 2.7, "asymmetry": 0.05, "isotope": "2H", "quadrupole_coupling_size_MHz": 0.187, "highest_NQR_line_MHz": 0.142}, "H15": {"Vzz_1e21_V_per_m2": 2.81, "asymmetry": 0.05, "isotope": "2H", "quadrupole_coupling_size_MHz": 0.194, "highest_NQR_line_MHz": 0.148}, "H16": {"Vzz_1e21_V_per_m2": 2.73, "asymmetry": 0.03, "isotope": "2H", "quadrupole_coupling_size_MHz": 0.189, "highest_NQR_line_MHz": 0.143}, "H17": {"Vzz_1e21_V_per_m2": 2.67, "asymmetry": 0.06, "isotope": "2H", "quadrupole_coupling_size_MHz": 0.185, "highest_NQR_line_MHz": 0.141}, "Br1": {"Vzz_1e21_V_per_m2": -34.5, "asymmetry": 0.26, "Vzz_axis": "at 89° to its shortest bond (to Ru)", "isotope": "79Br", "quadrupole_coupling_size_MHz": 257, "highest_NQR_line_MHz": 130}, "Br2": {"Vzz_1e21_V_per_m2": 34.6, "asymmetry": 0.1, "Vzz_axis": "along b (towards a neighbouring Ru)", "isotope": "79Br", "quadrupole_coupling_size_MHz": 258, "highest_NQR_line_MHz": 129}}}, "ground_state": {"method": "r²SCAN+rVV10", "program": "dft", "energy_above_hull_meV_per_atom": 81, "magnetic_order": "none"}, "notes_on_the_results": {"notes": ["By Löwdin's projections, Br1's p orbital along the axis of Vzz holds 1.97 electrons, and the two across it 1.69 each on average; Br2's p orbital along the axis of Vzz holds 1.63 electrons, and the two across it 1.94 each on average. These counts move charge from anions to cations, so they compare only between sites with like neighbours, and to about 0.03 electron. In our tests such counts followed large changes of a gradient, but not always those of about 10%.", "The remaining notes are on the crystal's structure and ground state.", "Its volume ends 6% smaller than in the measured structure from which it began. The calculation leaves out thermal and zero-point expansion."]}, "run_times": {"this_property": ["r²SCAN+rVV10 single point with electric field gradients (66 atoms, 72 k-points): 42 s on 16 vCPUs (Intel Xeon).", "r²SCAN+rVV10 single point (66 atoms, 72 k-points): 73 s on 16 vCPUs (Intel Xeon).", "Together these used 31 vCPU-minutes."]}}